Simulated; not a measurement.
{"material": "amorphous SiO₂/largely crystalline HfO₂ with an oxide layer of 50% Gd and 50% Yb", "family": "dipole layers between amorphous silica and largely crystalline hafnia", "design": {"dopant": "Gd", "codopant": "Yb", "share": 50}, "added_cations_1e14_per_cm2": {"Gd": 3.63, "Yb": 3.63}, "method": "Learned potentials made this structure. NEP89 quenched the two films, and PET-MAD relaxed them, and then, with every mass set to 25 u, melted the middle of the stack at 5000 K, held it at 3200 K for 4.5 ps, cooled it to 1400 K in 9 ps and then to 100 K, and relaxed it. r²SCAN in VASP at 420 eV (PAW, Γ point, dipole correction) then relaxed it for up to 12 steps, towards 0.12 eV/Å. Atoms tagged 0 stayed where the potentials put them, and those tagged 2 moved as one body. A threshold shift is the vacuum step of a blank, which is the same stack with a layer of HfO₂, less this stack's. The learned potential is poor for open 4f shells, so it melted Y in place of Gd, and only the DFT relaxation tells the two apart. There Gd is trivalent, with its 4f electrons held in the core, so their levels are left out of the gap. The learned potential is poor for open 4f shells, so it melted Lu in place of Yb, and only the DFT relaxation tells the two apart. There Yb is trivalent, with its 4f electrons held in the core, so their levels are left out of the gap. Our DFT code has no PAW file of Eu, Gd or Yb with 4f in the core, so VASP calculated these cells. The undoped ones are our DFT code's.", "check_against_measurements": "This method missed its check: for six elements, differences between mean shifts were 0.32 V off, where 0.25 was allowed and predicting no change gives 0.44. That supports a large change's direction, and not its size. The other quantities are unchecked. Measured with Gd alone, in other stacks: about −0.35 V from a cap of unknown dose, though +0.11 V without the gate's silicon overlayer (Caraveo-Frescas et al., Applied Physics Letters, 2012). No measured shift was compared for Yb.", "limits": "There is no silicon channel, gate metal or fixed charge, and the layer was put at the interface by hand. The potentials have no explicit long-range electrostatics. PET-MAD's energies favour large dipoles more than r²SCAN's do, so it probably exaggerates differences between layers. The slab's free faces can set its gap. The melt's height is fixed by an assumed volume for each oxide, which the added thickness mostly repeats.", "note": "This is one small glass. Its step scatters from glass to glass by 0.6 to 1.2 V, depending on the layer, so only the mean of many is a prediction. A state's shares are of its weight inside VASP's PAW spheres, and another division would give other shares.", "zero_of_the_shifts": "The blank only adds HfO₂ to HfO₂, which should shift nothing, yet its vacuum step lies 0.26 ± 0.05 V from that of the stack with no layer, for an unknown cause. So the zero of these shifts is unsure by about that much, and those from the blank were mostly more negative than the measured ones.", "threshold_shift_of_all_cells_V": {"mean": -0.424, "standard_error": 0.083, "cells": 128, "mean_from_the_stack_with_no_layer": -0.159}, "r2SCAN": {"vacuum_step_hafnia_less_silica_eV": -1.04, "slab_gap_eV": 4.174, "highest_filled_state_shares": {"Si": 0.0, "O": 0.9, "Hf": 0.04, "Yb": 0.05, "Gd": 0.01}, "lowest_empty_state_shares": {"Si": 0.0, "O": 0.14, "Hf": 0.86, "Yb": 0.0, "Gd": 0.0}, "threshold_shift_V": -0.812, "largest_force_left_eV_per_angstrom": 0.15, "dopants": {"Gd": {"effective_coordination_number": 5.22, "oxygen_bond_angstrom": 2.287, "share_of_its_oxygens_on_Si": 0.38, "share_of_its_oxygens_on_Hf": 0.67}, "Yb": {"effective_coordination_number": 5.62, "oxygen_bond_angstrom": 2.251, "share_of_its_oxygens_on_Si": 0.33, "share_of_its_oxygens_on_Hf": 0.61}}, "Si_O_Si_bridges": 42, "oxygens_on_one_Si": 11, "O_O_bonds": 0}, "structure_from_the_learned_potentials": {"cell_angstrom": [10.5, 10.5, 29.0], "elements": "Si Si Si O O O O O Si O O O O O O O O O Si O Si O O O Si O O O O O Si O Si O O Si Si O Si Si Si O O O Si O O O Si O O Si O Si Si O O O O O O O O Si O O O Si Si O Si Si Hf O O Hf Hf O Hf O O O O O O Hf O Hf O Hf Hf O O Hf Hf O O O O Hf O O Hf O O O O Hf Hf Hf O Hf O O O O O Hf O O O O O Hf O Hf Hf O Hf O O O Hf O Hf O O O O O Hf O O O O O Yb O O O O Yb O O Yb Gd Yb O Gd O Gd O O Gd", "tags": "10100011001001011011010010101011010110001111011001101101000110010101100012212221222112122222121212221112112111221111212111212122111122222121112111111111111111111111", "positions_angstrom": [[4.987, 8.056, 11.329], [5.356, 6.507, 5.818], [5.395, 1.849, 9.162], [4.18, 5.397, 5.657], [1.628, 4.806, 5.585], [1.114, 8.47, 7.752], [4.673, 2.884, 10.23], [2.813, 4.484, 12.136], [8.049, 5.33, 6.029], [6.78, 2.412, 8.482], [5.938, 8.039, 15.242], [6.089, 2.103, 5.966], [2.906, 4.525, 7.881], [4.648, 1.023, 12.502], [0.042, 10.028, 5.953], [8.477, 3.203, 11.325], [3.529, 3.14, 14.468], [6.75, 5.894, 5.224], [3.042, 5.584, 9.062], [5.876, 9.269, 11.966], [1.043, 8.726, 6.159], [5.447, 7.965, 9.761], [2.514, 9.02, 5.6], [9.442, 9.755, 8.286], [0.365, 1.69, 9.536], [4.476, 9.098, 7.504], [3.399, 8.556, 11.261], [7.927, 3.803, 6.538], [1.494, 9.574, 12.757], [8.487, 1.21, 6.735], [9.596, 4.105, 10.6], [1.638, 1.361, 10.459], [0.017, 8.71, 8.909], [0.038, 4.79, 11.755], [3.513, 2.834, 5.944], [9.108, 1.478, 14.456], [8.743, 1.624, 11.612], [0.571, 7.324, 5.499], [4.574, 1.642, 6.317], [4.758, 7.742, 8.338], [4.495, 4.185, 11.206], [9.521, 1.028, 10.315], [5.665, 0.528, 10.035], [5.385, 4.112, 12.505], [0.358, 5.767, 5.938], [0.073, 3.28, 9.625], [0.889, 8.937, 10.283], [5.62, 6.753, 7.4], [9.351, 6.058, 8.464], [1.717, 5.546, 9.968], [8.812, 5.104, 9.633], [4.083, 9.208, 5.923], [4.274, 5.329, 10.108], [1.47, 5.48, 11.55], [9.804, 0.37, 7.157], [9.655, 7.41, 9.263], [4.896, 7.964, 5.198], [0.142, 5.61, 7.559], [4.504, 1.344, 7.922], [7.284, 0.993, 12.01], [5.309, 6.805, 12.223], [0.369, 1.413, 7.862], [4.37, 0.25, 5.499], [2.948, 4.567, 13.942], [9.456, 5.36, 5.203], [1.503, 6.975, 12.139], [3.315, 7.041, 8.504], [1.8, 8.505, 11.575], [5.839, 0.321, 11.62], [8.207, 6.273, 7.35], [3.06, 4.377, 6.258], [7.349, 2.369, 6.946], [4.324, 8.521, 16.246], [9.842, 5.145, 23.745], [6.345, 7.952, 23.801], [4.82, 9.268, 19.913], [1.095, 9.103, 23.37], [9.844, 10.395, 23.746], [8.092, 3.852, 23.374], [2.576, 8.734, 15.348], [1.094, 7.633, 21.979], [1.092, 5.108, 21.787], [2.842, 5.145, 23.741], [5.478, 1.591, 16.065], [9.885, 6.972, 20.142], [2.844, 1.269, 22.271], [2.836, 9.283, 19.573], [8.096, 9.102, 23.374], [6.34, 2.702, 23.802], [6.343, 1.266, 22.276], [1.093, 3.853, 23.369], [8.091, 2.381, 21.988], [0.48, 10.195, 16.833], [2.844, 6.519, 22.271], [9.791, 0.549, 18.117], [4.602, 10.358, 21.788], [2.574, 4.143, 19.653], [2.844, 7.955, 23.796], [4.599, 5.109, 21.789], [4.594, 3.852, 23.371], [2.897, 1.741, 20.256], [0.801, 2.1, 17.946], [9.798, 5.763, 18.359], [8.094, 7.632, 21.985], [8.126, 4.538, 18.081], [1.547, 1.153, 14.542], [8.093, 5.106, 21.791], [0.821, 9.733, 14.985], [8.261, 3.21, 19.628], [4.641, 3.497, 16.792], [4.596, 7.633, 21.983], [9.841, 1.266, 22.274], [10.4, 5.042, 16.564], [10.468, 7.865, 15.166], [7.74, 2.35, 14.401], [6.411, 3.131, 20.318], [8.093, 10.356, 21.791], [6.33, 0.737, 17.805], [6.343, 5.143, 23.748], [10.21, 9.534, 19.36], [8.037, 1.902, 18.11], [2.765, 4.278, 16.883], [1.092, 10.358, 21.787], [1.223, 8.206, 19.771], [9.847, 7.954, 23.797], [3.085, 5.734, 18.536], [4.597, 9.103, 23.372], [1.091, 2.382, 21.98], [1.123, 2.756, 19.774], [1.213, 6.831, 18.106], [6.174, 0.269, 19.797], [10.129, 4.195, 19.672], [6.345, 6.516, 22.275], [4.594, 2.383, 21.982], [9.843, 6.518, 22.273], [6.344, 10.393, 23.75], [2.845, 10.395, 23.74], [9.79, 1.647, 20.097], [2.842, 2.705, 23.795], [3.727, 6.898, 17.034], [4.447, 3.2, 19.964], [2.806, 6.777, 20.2], [9.844, 2.704, 23.799], [5.978, 4.251, 15.511], [4.848, 4.69, 18.48], [3.663, 5.895, 14.438], [5.87, 6.127, 14.146], [4.791, 2.147, 18.324], [7.984, 9.922, 17.624], [6.155, 7.812, 20.032], [5.018, 9.584, 17.792], [1.479, 6.497, 15.753], [9.178, 10.389, 14.797], [7.912, 6.09, 14.917], [1.277, 2.925, 15.911], [8.186, 8.486, 19.568], [8.295, 4.231, 15.896], [1.401, 4.675, 14.371], [2.307, 1.086, 12.512], [8.595, 7.262, 17.769], [5.682, 2.396, 14.0], [9.734, 1.539, 12.902], [9.781, 2.452, 15.576], [8.323, 8.098, 15.792]]}, "structure_after_r2SCAN": {"cell_angstrom": [10.5, 10.5, 29.0], "elements": "Si Si Si O O O O O Si O O O O O O O O O Si O Si O O O Si O O O O O Si O Si O O Si Si O Si Si Si O O O Si O O O Si O O Si O Si Si O O O O O O O O Si O O O Si Si O Si Si Hf O O Hf Hf O Hf O O O O O O Hf O Hf O Hf Hf O O Hf Hf O O O O Hf O O Hf O O O O Hf Hf Hf O Hf O O O O O Hf O O O O O Hf O Hf Hf O Hf O O O Hf O Hf O O O O O Hf O O O O O Yb O O O O Yb O O Yb Gd Yb O Gd O Gd O O Gd", "tags": "10100011001001011011010010101011010110001111011001101101000110010101100012212221222112122222121212221112112111221111212111212122111122222121112111111111111111111111", "positions_angstrom": [[5.023, 7.997, 11.287], [5.356, 6.507, 5.818], [5.414, 1.813, 9.155], [4.18, 5.397, 5.657], [1.628, 4.806, 5.585], [1.114, 8.47, 7.752], [4.702, 2.818, 10.238], [2.896, 4.402, 12.044], [8.049, 5.33, 6.029], [6.78, 2.412, 8.482], [5.987, 7.874, 15.049], [6.089, 2.103, 5.966], [2.906, 4.525, 7.881], [4.702, 0.89, 12.395], [0.042, 10.028, 5.953], [8.523, 3.167, 11.329], [3.62, 2.964, 14.302], [6.75, 5.894, 5.224], [3.059, 5.577, 9.056], [5.971, 9.174, 11.906], [1.043, 8.726, 6.159], [5.498, 7.933, 9.729], [2.514, 9.02, 5.6], [9.442, 9.755, 8.286], [0.398, 1.683, 9.516], [4.476, 9.098, 7.504], [3.453, 8.526, 11.196], [7.927, 3.803, 6.538], [1.564, 9.534, 12.698], [8.487, 1.21, 6.735], [9.626, 4.09, 10.599], [1.673, 1.324, 10.411], [0.017, 8.71, 8.909], [0.068, 4.776, 11.752], [3.513, 2.834, 5.944], [9.195, 1.312, 14.356], [8.799, 1.58, 11.571], [0.571, 7.324, 5.499], [4.574, 1.642, 6.317], [4.758, 7.742, 8.338], [4.531, 4.161, 11.156], [9.535, 1.015, 10.243], [5.739, 0.457, 9.956], [5.455, 4.094, 12.437], [0.358, 5.767, 5.938], [0.118, 3.274, 9.635], [0.914, 8.872, 10.273], [5.62, 6.753, 7.4], [9.351, 6.058, 8.464], [1.746, 5.532, 9.972], [8.836, 5.085, 9.63], [4.083, 9.208, 5.923], [4.329, 5.276, 10.029], [1.518, 5.433, 11.556], [9.804, 0.37, 7.157], [9.638, 7.416, 9.25], [4.896, 7.964, 5.198], [0.142, 5.61, 7.559], [4.504, 1.344, 7.922], [7.331, 0.936, 11.955], [5.274, 6.719, 12.154], [0.369, 1.413, 7.862], [4.37, 0.25, 5.499], [3.034, 4.407, 13.842], [9.456, 5.36, 5.203], [1.598, 6.929, 12.142], [3.315, 7.041, 8.504], [1.861, 8.453, 11.535], [5.91, 0.216, 11.531], [8.207, 6.273, 7.35], [3.06, 4.377, 6.258], [7.349, 2.369, 6.946], [4.388, 8.35, 16.048], [9.866, 4.783, 23.464], [6.37, 7.59, 23.519], [4.837, 9.076, 19.603], [1.12, 8.741, 23.088], [9.868, 10.033, 23.465], [8.117, 3.491, 23.093], [2.62, 8.542, 15.194], [1.118, 7.272, 21.698], [1.117, 4.747, 21.506], [2.867, 4.784, 23.459], [5.677, 1.433, 15.854], [9.93, 6.701, 19.894], [2.868, 0.908, 21.989], [2.868, 9.004, 19.281], [8.12, 8.74, 23.092], [6.365, 2.341, 23.52], [6.367, 0.904, 21.995], [1.118, 3.492, 23.087], [8.116, 2.02, 21.706], [0.498, 9.945, 16.668], [2.869, 6.158, 21.989], [9.842, 0.361, 17.922], [4.626, 9.997, 21.507], [2.647, 3.884, 19.392], [2.869, 7.594, 23.515], [4.624, 4.748, 21.508], [4.618, 3.491, 23.09], [2.921, 1.47, 20.011], [0.885, 1.881, 17.779], [9.858, 5.537, 18.132], [8.119, 7.27, 21.703], [8.178, 4.351, 17.897], [1.556, 1.034, 14.502], [8.117, 4.744, 21.509], [0.893, 9.565, 14.835], [8.302, 3.014, 19.43], [4.687, 3.302, 16.569], [4.621, 7.272, 21.701], [9.866, 0.905, 21.992], [10.458, 4.789, 16.333], [10.541, 7.702, 14.92], [7.925, 2.331, 14.201], [6.439, 2.956, 20.055], [8.117, 9.995, 21.51], [6.401, 0.584, 17.615], [6.368, 4.782, 23.466], [10.278, 9.301, 19.13], [8.08, 1.714, 17.933], [2.814, 4.132, 16.655], [1.116, 9.997, 21.505], [1.256, 7.958, 19.539], [9.871, 7.593, 23.516], [3.146, 5.504, 18.296], [4.622, 8.741, 23.09], [1.116, 2.02, 21.698], [1.176, 2.551, 19.595], [1.266, 6.595, 17.852], [6.156, 0.148, 19.62], [10.177, 3.967, 19.431], [6.37, 6.155, 21.993], [4.619, 2.022, 21.7], [9.867, 6.156, 21.991], [6.369, 10.031, 23.468], [2.87, 10.034, 23.458], [9.834, 1.402, 19.868], [2.866, 2.344, 23.513], [3.865, 6.771, 16.935], [4.482, 2.92, 19.714], [2.808, 6.502, 19.961], [9.868, 2.343, 23.517], [6.053, 4.09, 15.356], [4.886, 4.445, 18.234], [3.731, 5.734, 14.359], [5.943, 5.95, 14.007], [4.773, 1.913, 18.042], [8.031, 9.738, 17.449], [6.145, 7.637, 19.735], [5.097, 9.45, 17.544], [1.507, 6.339, 15.554], [9.201, 10.209, 14.597], [7.97, 5.91, 14.731], [1.24, 2.804, 15.827], [8.234, 8.254, 19.343], [8.335, 4.065, 15.715], [1.467, 4.504, 14.176], [2.382, 1.084, 12.482], [8.696, 7.037, 17.524], [5.845, 2.262, 13.81], [9.852, 1.435, 12.811], [9.781, 2.137, 15.628], [8.382, 7.972, 15.581]]}, "run_times": ["melt and quench of 2 cells with the learned potential PET-MAD, 64 runs (164 atoms): 2,868 to 4,470 s each on 4 vCPUs (AMD EPYC, Intel Xeon).", "r²SCAN relaxation in VASP, 128 runs (164 atoms): 917 to 5,126 s each on 16 vCPUs (AMD EPYC, Intel Xeon).", "HSE06 single point in VASP, 4 runs (164 atoms): 1,371 to 2,022 s each on 16 vCPUs (AMD EPYC, Intel Xeon)."]}